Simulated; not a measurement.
{"material": "amorphous SiO₂/largely crystalline HfO₂ with an oxide layer of Tl", "family": "dipole layers between amorphous silica and largely crystalline hafnia", "design": {"dopant": "Tl", "codopant": null, "share": 50}, "added_cations_1e14_per_cm2": {"Tl": 7.26}, "method": "Learned potentials made this structure. NEP89 quenched the two films, and PET-MAD relaxed them, and then, with every mass set to 25 u, melted the middle of the stack at 5000 K, held it at 3200 K for 4.5 ps, cooled it to 1400 K in 9 ps and then to 100 K, and relaxed it. r²SCAN at 500 eV (PAW, Γ point, dipole correction) then relaxed it for up to 12 steps, towards 0.12 eV/Å. Atoms tagged 0 stayed where the potentials put them, and those tagged 2 moved as one body. The undoped stacks' and crystalline oxides' values were calculated beforehand in the DFT code, with the same PAW files. A threshold shift is the vacuum step of a blank, which is the same stack with a layer of HfO₂, less this stack's.", "check_against_measurements": "This method missed its check: for six elements, differences between mean shifts were 0.32 V off, where 0.25 was allowed and predicting no change gives 0.44. That supports a large change's direction, and not its size. The other quantities are unchecked. No measured shift was compared for Tl.", "limits": "There is no silicon channel, gate metal or fixed charge, and the layer was put at the interface by hand. The potentials have no explicit long-range electrostatics. PET-MAD's energies favour large dipoles more than r²SCAN's do, so it probably exaggerates differences between layers. The slab's free faces can set its gap. The melt's height is fixed by an assumed volume for each oxide, which the added thickness mostly repeats.", "note": "This is one small glass. Its step scatters from glass to glass by 0.6 to 1.2 V, depending on the layer, so only the mean of many is a prediction. A state's shares are as the DFT code divides it among the atoms, and another division would give other shares.", "zero_of_the_shifts": "The blank only adds HfO₂ to HfO₂, which should shift nothing, yet its vacuum step lies 0.26 ± 0.05 V from that of the stack with no layer, for an unknown cause. So the zero of these shifts is unsure by about that much, and those from the blank were mostly more negative than the measured ones.", "threshold_shift_of_all_cells_V": {"mean": -1.111, "standard_error": 0.082, "cells": 122, "mean_from_the_stack_with_no_layer": -0.859}, "r2SCAN": {"vacuum_step_hafnia_less_silica_eV": -1.538, "slab_gap_eV": 2.972, "highest_filled_state_shares": {"Si": 0.02, "O": 0.65, "Hf": 0.01, "Tl": 0.31}, "lowest_empty_state_shares": {"Si": 0.01, "O": 0.26, "Hf": 0.01, "Tl": 0.72}, "threshold_shift_V": -0.155, "largest_force_left_eV_per_angstrom": 0.094, "dopants": {"Tl": {"effective_coordination_number": 3.05, "oxygen_bond_angstrom": 2.593, "share_of_its_oxygens_on_Si": 0.7, "share_of_its_oxygens_on_Hf": 0.61}}, "Si_O_Si_bridges": 42, "oxygens_on_one_Si": 14, "O_O_bonds": 0}, "structure_from_the_learned_potentials": {"cell_angstrom": [10.5, 10.5, 29.0], "elements": "Si O O O O O Si O O O O O Si Si O Si O O O Si O O O Si O Si Si Si O O Si Si O Si Si Si O O O Si Si O Si O O Si O O O O O Si O Si O O O O Si O Si O Si O O O O O O O O O O O O O O O Hf Hf O O O O O Hf Hf Hf Hf O O O O O O O Hf O Hf Hf O Hf O Hf Hf O O O O O Hf O O O O O O Hf O O O Hf O O Hf Hf O Hf O O Hf O Hf Hf O Hf O O O O O O Hf Hf Tl Tl Tl Tl O Tl O Tl O Tl Tl O", "tags": "110111110011111110000100100001110110001000001000001010101010001011100111111222121221212111212211212222212221112112122112121111122212212211122211111111111111", "positions_angstrom": [[9.779, 2.783, 11.448], [6.078, 6.697, 14.242], [5.498, 1.942, 7.704], [5.541, 7.824, 11.885], [8.242, 2.466, 12.07], [3.692, 7.947, 9.876], [2.611, 6.878, 9.32], [3.371, 3.496, 14.247], [8.62, 5.064, 6.604], [3.021, 6.167, 7.91], [4.058, 1.521, 12.455], [7.05, 4.525, 10.968], [5.069, 8.528, 10.52], [6.789, 3.117, 11.692], [3.885, 6.09, 12.732], [8.026, 5.446, 18.595], [1.307, 5.528, 12.85], [2.45, 4.68, 5.701], [6.457, 4.384, 7.933], [3.416, 8.642, 6.165], [3.221, 0.674, 7.344], [8.326, 5.851, 9.107], [1.993, 8.897, 6.961], [6.089, 3.212, 6.882], [3.936, 2.224, 16.331], [8.752, 9.887, 7.226], [2.376, 6.126, 6.395], [6.188, 8.374, 7.716], [5.011, 3.895, 5.878], [3.704, 1.554, 9.789], [2.642, 5.325, 12.013], [4.687, 1.137, 11.001], [9.232, 0.253, 5.927], [8.433, 5.367, 10.659], [3.768, 3.766, 15.832], [0.744, 7.982, 7.488], [3.233, 3.182, 7.697], [9.786, 8.64, 7.399], [1.16, 7.615, 9.029], [7.53, 5.58, 7.72], [8.826, 3.444, 6.505], [0.48, 1.343, 7.544], [0.002, 1.269, 5.985], [3.533, 9.895, 5.135], [2.355, 5.833, 10.486], [3.462, 3.5, 6.097], [7.404, 2.807, 6.034], [4.726, 8.61, 7.098], [8.807, 0.345, 8.545], [3.287, 2.171, 5.191], [6.836, 8.306, 16.604], [3.953, 1.818, 8.246], [0.302, 2.473, 12.613], [2.821, 0.724, 5.738], [3.294, 3.848, 11.74], [9.991, 2.781, 5.578], [6.054, 1.978, 10.788], [9.069, 2.975, 8.047], [4.872, 7.254, 13.286], [6.768, 6.92, 7.298], [9.789, 1.638, 8.604], [0.836, 6.633, 6.557], [4.137, 3.11, 12.899], [7.237, 9.408, 7.052], [4.877, 10.066, 10.944], [10.153, 1.826, 10.157], [9.658, 4.287, 10.843], [3.229, 7.18, 5.484], [1.272, 0.677, 5.224], [8.657, 6.587, 11.659], [5.76, 3.385, 12.941], [6.168, 8.474, 9.332], [1.037, 5.289, 20.016], [9.148, 4.22, 18.124], [9.366, 1.838, 20.148], [10.138, 5.34, 23.816], [2.081, 5.346, 23.855], [7.649, 3.598, 22.047], [2.667, 1.883, 17.882], [0.933, 0.09, 23.436], [9.215, 6.94, 18.222], [10.175, 3.59, 21.859], [2.082, 8.839, 23.855], [6.998, 6.771, 19.148], [4.882, 5.352, 23.797], [2.31, 9.015, 18.516], [3.513, 8.844, 22.321], [10.206, 3.683, 19.688], [2.547, 5.116, 18.565], [3.736, 8.762, 20.116], [4.884, 1.851, 23.799], [1.736, 7.036, 18.385], [10.175, 7.092, 21.859], [4.924, 7.096, 21.838], [0.917, 8.851, 19.968], [6.178, 9.093, 19.318], [8.766, 5.348, 22.343], [4.437, 6.874, 17.805], [8.765, 1.848, 22.343], [0.933, 7.092, 23.438], [7.651, 7.1, 22.048], [6.174, 0.1, 23.431], [4.882, 8.849, 23.795], [0.245, 0.062, 16.483], [0.934, 3.591, 23.438], [2.395, 0.092, 22.037], [4.923, 3.595, 21.842], [3.757, 0.031, 18.095], [9.228, 10.093, 17.874], [3.936, 5.478, 20.138], [6.175, 3.599, 23.43], [7.418, 5.57, 16.956], [8.956, 5.417, 20.211], [7.322, 5.349, 23.86], [3.694, 1.771, 20.217], [2.397, 3.595, 22.04], [10.138, 8.848, 23.815], [7.849, 8.515, 18.288], [9.946, 10.362, 14.735], [2.084, 1.841, 23.855], [6.206, 1.628, 19.339], [6.175, 7.099, 23.427], [2.543, 4.633, 16.51], [3.951, 3.587, 18.386], [5.114, 7.198, 19.668], [5.85, 6.505, 16.299], [1.638, 9.198, 16.617], [3.514, 1.844, 22.323], [7.325, 1.851, 23.865], [7.647, 0.101, 22.049], [5.292, 3.346, 19.776], [7.322, 8.851, 23.861], [3.513, 5.347, 22.323], [4.974, 0.164, 19.72], [2.394, 7.095, 22.036], [8.765, 8.85, 22.342], [8.888, 8.855, 20.204], [1.42, 3.274, 18.716], [5.106, 4.645, 15.888], [4.922, 0.098, 21.842], [10.142, 1.841, 23.812], [10.173, 0.088, 21.856], [0.033, 7.01, 19.752], [10.09, 10.478, 19.752], [7.257, 3.018, 16.695], [1.399, 0.378, 13.109], [0.289, 7.628, 11.772], [0.329, 3.878, 14.642], [4.015, 8.251, 14.21], [1.885, 7.086, 15.086], [1.289, 1.696, 16.365], [8.572, 6.72, 14.147], [6.79, 4.367, 19.118], [4.884, 10.188, 15.51], [7.929, 10.5, 13.691], [1.23, 0.406, 18.631]]}, "structure_after_r2SCAN": {"cell_angstrom": [10.5, 10.5, 29.0], "elements": "Si O O O O O Si O O O O O Si Si O Si O O O Si O O O Si O Si Si Si O O Si Si O Si Si Si O O O Si Si O Si O O Si O O O O O Si O Si O O O O Si O Si O Si O O O O O O O O O O O O O O O Hf Hf O O O O O Hf Hf Hf Hf O O O O O O O Hf O Hf Hf O Hf O Hf Hf O O O O O Hf O O O O O O Hf O O O Hf O O Hf Hf O Hf O O Hf O Hf Hf O Hf O O O O O O Hf Hf Tl Tl Tl Tl O Tl O Tl O Tl Tl O", "tags": "110111110011111110000100100001110110001000001000001010101010001011100111111222121221212111212211212222212221112112122112121111122212212211122211111111111111", "positions_angstrom": [[9.816, 2.764, 11.444], [6.047, 6.537, 14.211], [5.498, 1.942, 7.704], [5.58, 7.74, 11.861], [8.284, 2.435, 12.074], [3.697, 7.895, 9.885], [2.596, 6.857, 9.322], [3.382, 3.425, 14.191], [8.62, 5.064, 6.604], [3.021, 6.167, 7.91], [4.067, 1.484, 12.429], [7.06, 4.439, 10.914], [5.074, 8.472, 10.521], [6.823, 3.046, 11.671], [3.828, 6.096, 12.726], [8.069, 5.2, 18.512], [1.287, 5.422, 12.817], [2.45, 4.68, 5.701], [6.457, 4.384, 7.933], [3.416, 8.642, 6.165], [3.221, 0.674, 7.344], [8.324, 5.842, 9.109], [1.993, 8.897, 6.961], [6.089, 3.212, 6.882], [3.897, 1.989, 16.198], [8.752, 9.887, 7.226], [2.376, 6.126, 6.395], [6.188, 8.374, 7.716], [5.011, 3.895, 5.878], [3.742, 1.524, 9.787], [2.632, 5.276, 11.986], [4.712, 1.071, 10.994], [9.232, 0.253, 5.927], [8.427, 5.318, 10.647], [3.786, 3.56, 15.785], [0.744, 7.982, 7.488], [3.233, 3.182, 7.697], [9.786, 8.64, 7.399], [1.158, 7.613, 9.028], [7.53, 5.58, 7.72], [8.826, 3.444, 6.505], [0.48, 1.343, 7.544], [0.002, 1.269, 5.985], [3.533, 9.895, 5.135], [2.321, 5.797, 10.469], [3.462, 3.5, 6.097], [7.404, 2.807, 6.034], [4.726, 8.61, 7.098], [8.807, 0.345, 8.545], [3.287, 2.171, 5.191], [6.869, 8.067, 16.56], [3.953, 1.818, 8.246], [0.342, 2.434, 12.602], [2.821, 0.724, 5.738], [3.354, 3.836, 11.692], [9.991, 2.781, 5.578], [6.111, 1.864, 10.8], [9.069, 2.975, 8.047], [4.888, 7.2, 13.263], [6.768, 6.92, 7.298], [9.789, 1.638, 8.604], [0.836, 6.633, 6.557], [4.168, 3.07, 12.851], [7.237, 9.408, 7.052], [4.843, 9.996, 10.975], [10.173, 1.802, 10.155], [9.67, 4.258, 10.825], [3.229, 7.18, 5.484], [1.272, 0.677, 5.224], [8.635, 6.518, 11.671], [5.79, 3.326, 12.911], [6.171, 8.476, 9.331], [1.066, 5.03, 19.959], [9.188, 3.962, 18.05], [9.405, 1.581, 20.079], [10.192, 5.078, 23.74], [2.135, 5.084, 23.779], [7.703, 3.336, 21.971], [2.662, 1.621, 17.771], [0.987, -0.172, 23.36], [9.246, 6.683, 18.149], [10.229, 3.328, 21.782], [2.136, 8.577, 23.779], [7.026, 6.517, 19.078], [4.936, 5.09, 23.721], [2.333, 8.765, 18.435], [3.567, 8.582, 22.244], [10.24, 3.421, 19.616], [2.572, 4.854, 18.519], [3.765, 8.514, 20.041], [4.938, 1.589, 23.722], [1.772, 6.778, 18.33], [10.229, 6.83, 21.783], [4.978, 6.834, 21.762], [0.955, 8.6, 19.889], [6.215, 8.84, 19.269], [8.82, 5.086, 22.267], [4.472, 6.654, 17.742], [8.819, 1.586, 22.267], [0.987, 6.83, 23.361], [7.705, 6.838, 21.971], [6.228, -0.162, 23.354], [4.936, 8.587, 23.718], [0.205, -0.183, 16.392], [0.988, 3.329, 23.362], [2.449, -0.17, 21.961], [4.976, 3.333, 21.766], [3.787, -0.224, 17.994], [9.23, 9.86, 17.817], [3.988, 5.207, 20.06], [6.229, 3.337, 23.354], [7.472, 5.324, 16.87], [8.989, 5.158, 20.133], [7.376, 5.087, 23.784], [3.735, 1.51, 20.151], [2.451, 3.333, 21.964], [10.192, 8.586, 23.739], [7.882, 8.27, 18.24], [9.944, 10.111, 14.64], [2.138, 1.579, 23.779], [6.216, 1.38, 19.224], [6.229, 6.837, 23.351], [2.556, 4.408, 16.475], [3.97, 3.312, 18.296], [5.149, 6.959, 19.602], [5.885, 6.266, 16.259], [1.58, 8.943, 16.565], [3.568, 1.582, 22.247], [7.379, 1.589, 23.789], [7.701, -0.161, 21.972], [5.317, 3.098, 19.686], [7.376, 8.589, 23.785], [3.567, 5.085, 22.247], [4.999, -0.082, 19.631], [2.448, 6.833, 21.96], [8.819, 8.588, 22.265], [8.94, 8.587, 20.132], [1.449, 3.012, 18.653], [5.14, 4.408, 15.876], [4.976, -0.164, 21.766], [10.196, 1.579, 23.735], [10.227, -0.174, 21.78], [0.073, 6.76, 19.678], [10.129, 10.226, 19.676], [7.311, 2.771, 16.648], [1.47, 0.349, 13.026], [0.273, 7.558, 11.792], [0.349, 3.817, 14.666], [4.1, 8.259, 14.179], [2.017, 6.918, 15.068], [1.248, 1.454, 16.287], [8.57, 6.618, 14.152], [6.819, 4.114, 19.026], [5.157, 10.073, 15.422], [8.081, 10.299, 13.317], [1.266, 0.163, 18.57]]}, "run_times": ["melt and quench of 2 cells with the learned potential PET-MAD, 64 runs (156 atoms): 1,839 to 5,260 s each on 4 vCPUs (AMD EPYC, Intel Xeon).", "r²SCAN relaxation, 122 runs (156 atoms): 89 to 1,435 s each on 16 vCPUs (AMD EPYC, Intel Xeon).", "HSE06 single point, 4 runs (156 atoms): 441 to 870 s each on 16 vCPUs (AMD EPYC, Intel Xeon)."]}